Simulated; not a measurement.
{"formula": "MoS2", "space_group": "P6_3/mmc", "property": "point defect", "of": {"defect": "interstitial S"}, "method": {"name": "r²SCAN+rVV10 supercell at one k-point, searched from several starting structures in PBEsol, corrected for its size, and set against HSE06's band edges, with the energies of the states that are stable or nearly so from a larger supercell of 114 atoms", "program": "VASP 6.6.1, with our DFT code for the band edges and the permittivity, and pydefect 0.10.1 for the correction", "known_error": "This sort of defect wasn't checked systematically, but donors' levels deeper than 0.1 eV were 0.4 eV from measured ones on average, and anion vacancies' 0.6 eV; formation energies were 0.5 eV off for Schottky and Frenkel pairs, nearly all in halides, and a like calculation of neutral oxygen vacancies was 0.8 eV off; those tests had no larger supercell."}, "notes": ["Charges from 0 to −2 were calculated, in a supercell of 54 atoms whose images lie 9.5 Å apart. There, at one mean-value k-point, away from Γ, VASP relaxed eleven defect structures with PBEsol, and then, with r²SCAN+rVV10, the best at each charge that the defect held. A relaxation stops, often at its first step in the second functional, once it is predicted to gain under 4 meV more in the first or 8 meV in the second, and that gain is counted. One that runs out of steps may have up to 50 meV left. The size correction (after Kumagai and Oba) uses a static permittivity of 5.8 to 14.8 by axis.", "Only the nearest neighbours are listed, so longer bonds may be left out."], "caution": "Some of these results are doubtful; see the notes after them.", "structure": {"cell": {"a": 3.173, "c": 12.435}, "sites": [["Mo", "2c", "1/3", "2/3", 0.25], ["S", "4f", "1/3", "2/3", 0.6249]], "relaxed_in": "r²SCAN+rVV10", "starting_structure": "a measured one from the Crystallography Open Database"}, "values": {"host_band_gap_eV": 1.47, "stable_charges": [0], "further_charges_may_be_stable": true, "transition_levels": [], "formation_energy_with_fermi_level_at_valence_band_top_eV": {"0": 3.03, "-1": 5.09, "-2": 6.33}, "formation_energy_with_fermi_level_in_mid_gap_eV": 3.03, "growth_for_these_energies": {"favours_the_defect": "most", "chemical_potentials_from_elements_at_0_K_eV": {"S": 0.0}, "in_equilibrium_with": ["elemental S"]}, "opposite_growth": {"chemical_potentials_from_elements_at_0_K_eV": {"S": -1.49}, "in_equilibrium_with": ["elemental Mo"], "adds_to_formation_energy_eV": 1.49}}, "ground_state": {"method": "r²SCAN+rVV10", "program": "our DFT code", "energy_above_hull_meV_per_atom": 0, "magnetic_order": "none"}, "notes_on_the_results": {"notes": ["Aligned by the mean electrostatic potential, HSE06's valence-band top lies 0.28 eV below r²SCAN+rVV10's, and its conduction-band bottom 0.18 eV above r²SCAN+rVV10's, whose gap is 1.02 eV with the supercell's settings. Unless it is said below, a deep level stays put while those edges move, so its depth changes by that edge's shift.", "With r²SCAN+rVV10, VASP also relaxed the states that are stable or nearly so in a larger supercell, of 114 atoms whose images lie 13.8 Å apart, and corrected them likewise. That changed their energies by −0.05 eV at 0, +0.21 eV at −1 and +0.32 eV at −2. The results include those changes, while the structures and any other state's energy are the first cell's. Counting from the valence-band top, the first cell alone gave (0/−2) at 1.46 eV.", "The defect is neutral at every Fermi level, with no level in the gap. No negative state was found to be stable in the gap (though the crossing (0/−2) lies only 0.17 eV inside the conduction band).", "At a charge of 0, it has 1 S at 1.87 Å.", "At a charge of −2 it or the atoms near it can rearrange, but the best such structure that was found misses being stable by 0.35 eV where it comes nearest: it has 6 S at 2.48 to 2.55 Å.", "At a charge of 0 at least one starting structure didn't settle, or rearranged the whole cell, and is left out. No run was made at a positive charge, since the search stops where PBEsol shows no level of the defect's own for more holes, so such a state isn't ruled out.", "The remaining notes are on the crystal's structure and ground state.", "At its size, the gap in r²SCAN+rVV10 is typically 20 to 40% too narrow, by our tests, and can be under half the real one."]}, "run_times": {"this_property": ["Our DFT code, r²SCAN single point, 2 runs (6 atoms): 4 s (98 k-points) and 9 s (432 k-points) on 4 vCPUs (Intel Xeon).", "Our DFT code, r²SCAN single point with band energies, 4 runs (6 atoms): from 7 s (98 k-points, bands at 8 k-points) to 11 s (98 k-points, bands at 79 k-points) on 4 vCPUs (Intel Xeon), summing to 34 s.", "Our DFT code, HSE06 single point with band energies (6 atoms, 243 k-points, bands at 4 k-points): 47 s on 16 vCPUs (Intel Xeon).", "Our DFT code, r²SCAN DFPT Γ-point phonons, permittivity and Born charges with their ground state (6 atoms, 243 k-points, 243-point k-mesh for the density and further k-points of its own for the field's response): 12 s on 16 vCPUs (Intel Xeon).", "pydefect, finite-size charge corrections, 9 runs: 2 s each on 4 vCPUs, summing to 18 s.", "Its runs, timed or not, include those on the perfect crystal, and any on an element, but not those behind its hull of competing phases."]}}